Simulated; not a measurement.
{"formula": "NbPt14Zn", "space_group": "P4/mmm", "property": "optical response and colour of a metal", "method": {"name": "r²SCAN", "program": "dft", "known_error": "In our tests on 21 metals, its reflectance near 633 nm missed the measured one by 4 percentage points in the median, but by 19 to 28 in copper, TiN and AuAl₂, and in an earlier test by 38 in VN."}, "notes": ["The spectrum is that of independent particles, without local fields or spin–orbit coupling. The free electrons' damping isn't calculated, but taken as 0.1 eV. The transitions between bands are smeared by 0.1 eV, and their lifetimes, which would smooth peaks and dips, are left out.", "A reflectance is a flat surface's at normal incidence, and the colour is that of its mirror reflection in daylight. They and ε are means over polarisations. The film is free-standing and has that mean ε, and the sunlight is AM1.5G. The sphere is far smaller than the wavelength, and a value for a range is a mean over photon energy.", "The lowest plasmon is taken as the first energy at which ε₁ rises through zero with an ε₂ under 2, or under 5 if that zero is sharp."], "structure": {"cell": {"a": 5.55, "c": 7.928}, "sites": [["Nb", "1a", 0, 0, 0], ["Pt", "1b", 0, 0, 0.5], ["Pt", "1d", 0.5, 0.5, 0.5], ["Pt", "2e", 0, 0.5, 0.5], ["Pt", "2f", 0, 0.5, 0], ["Pt", "8r", 0.25, 0.25, 0.2434], ["Zn", "1c", 0.5, 0.5, 0]], "relaxed_in": "r²SCAN", "starting_structure": "a calculated one from the Alexandria database"}, "values": {"unscreened_plasma_energy_of_free_electrons_eV": 4.52, "least_unscreened_plasma_energy_over_polarisations_eV": 3.94, "polarisation_of_plasmon_and_onset": "across c", "lowest_plasmon_eV": null, "interband_onset_eV": null, "reflectance_percent": {"450 nm": 68, "550 nm": 73, "633 nm": 73, "650 nm": 73}, "permittivity_at_633_nm": {"ε1": -20, "ε2": 36}, "interband_ε2": {"0.5 eV": 147, "0.75 eV": 80, "1 eV": 53, "1.25 eV": 44, "1.5 eV": 55, "2 eV": 34, "3 eV": 14, "5 eV": 6.1}, "plasmonic_quality_−ε1/ε2_at_633_nm": 0.54, "colour_CIELAB": {"L*": 88, "a*": -1, "b*": 4, "C*": 4}, "sunlight_absorbed_by_an_opaque_piece_percent": 27, "daylight_through_a_10_nm_film_percent": 13, "width_of_hyperbolic_range_eV": 0.0, "absorption_of_a_small_sphere_in_water_um2_per_um3": {"400 to 700 nm": 10, "700 to 1350 nm": 2.7}, "mean_interband_ε2_from_800_to_2500_nm": 68}, "ground_state": {"method": "r²SCAN", "program": "dft", "energy_above_hull_meV_per_atom": 41, "magnetic_order": "none"}, "notes_on_the_results": {"notes": ["The free electrons' plasma energy is 4.52 eV (4.8 across c and 3.9 along c). The plasmon is given for light polarised across c, where the crystal conducts best. That polarisation's ε₁ first rises through zero at 6.50 eV, but with an ε₂ of 4.7 that is too damped to count as a plasmon. With such a loss a zero counts only if its width is under a fifth of its energy, and this one's width is more than that energy. That polarisation has no plasmon up to 24 eV.", "For light polarised across c, the ε₂ of the transitions between bands is already over 1 at 0.3 eV, the lowest energy that is looked at, so no onset is given.", "At 633 nm, depending on the polarisation, it reflects 72% across c and 74% along c, a contrast of 2 points.", "The absorption of a small sphere of it in water has no strong, clear peak between 0.5 and 5 eV, but rises to 87 μm² per μm³ by 5 eV. The sphere's plasmon needs ε₁ near −3.5 and a small ε₂.", "From 1.19 eV to 1.55 eV, ε₁ is negative for one polarisation and positive for another, and that is the widest of several such stretches. But to count as hyperbolic it has to be larger in size than ε₂ in both, and no such range is 0.05 eV wide. Within that stretch it comes nearest at 1.35 eV, where ε is −9.6 + 45i across c and 11 + 52i along c."]}, "run_times": {"this_property": ["r²SCAN single point with independent-particle optics (16 atoms, 256 k-points, 291 bands, k·p interpolation between the k-points): 6.7 min on 4 vCPUs (Intel Xeon)."]}}